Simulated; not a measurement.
{"formula": "PrPS", "space_group": "Pnma", "property": "Bader charges", "method": {"name": "r²SCAN, with Bader's analysis of the density", "program": "our DFT code", "known_error": "In our tests on ten compounds of lanthanides with 4f in the core, our DFT code's charge on the lanthanide was 0.03 to 0.08 e higher than VASP's, and no other element's differed by more."}, "notes": ["A Bader charge is not an oxidation state: in a salt it's usually smaller, and in an alloy it also counts how the atoms share the space.", "Our own script averages the atoms' charges, and gives any maximum of the density on a bond between two like atoms of a non-metal or metalloid to those atoms.", "The remaining notes are on the crystal's structure and ground state.", "Pr is calculated as trivalent, with its 4f electrons held in the core, so their moment and levels are left out. Its PAW file is pslibrary's, regenerated with an added f projector that was set by agreement with VASP."], "caution": "The crystal's structure or ground state is in some doubt; see the notes after the results.", "structure": {"cell": {"a": 5.638, "b": 5.562, "c": 17.316}, "sites": [["Pr", "4c", 0.0175, 0.25, 0.1372], ["Pr", "4c", 0.4828, 0.25, 0.8517], ["P", "8d", 0.1926, 0.0467, 0.5028], ["S", "4c", 0.016, 0.25, 0.3105], ["S", "4c", 0.487, 0.25, 0.6822]], "relaxed_in": "r²SCAN", "starting_structure": "a calculated one from the Materials Project"}, "values": {"mean_charges_e": {"Pr": 1.87, "P": -0.57, "S": -1.31}, "mean_basin_volumes_Å3": {"Pr": 19.1, "P": 22.7, "S": 26.2}}, "ground_state": {"method": "r²SCAN", "program": "our DFT code", "energy_above_hull_meV_per_atom": 0, "magnetic_order_without_4f_moments": "none"}, "notes_on_the_results": {"notes": ["The remaining notes are on the crystal's structure and ground state.", "Learned potentials relaxed some other structures of this formula and put them higher, and DFT didn't calculate them, so one may still be lower.", "In r²SCAN, a gap as narrow as this crystal's is often half the real one, or less."]}, "run_times": {"this_property": ["Our DFT code, r²SCAN single point with Bader charges (24 atoms, 100 k-points): 17 s on 16 vCPUs (AMD EPYC)."]}}